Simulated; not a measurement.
{"step": "cyclo[CH(SiCl3)CHCHCHCH]* → (Cp)* + SiCl3*", "abbreviations": {"Cp": "cyclopentadienyl, C5H5"}, "face": "PtSi(011)", "about": "Part of a network of reactions for the thermal atomic layer deposition of PtSi on itself. The slab was cut from the crystal at rev-vdW-DF2's lattice (a = 5.657, b = 3.626, c = 5.967 Å), and is 8.2 Å thick, with its lowest 50% of atoms held and Si outermost. In rev-vdW-DF2 it had the lowest surface energy of 37 endings of 9 low-index faces that aren't polar, each in its smallest cell, at chemical potentials midway between those of the film's equilibria with its two neighbouring solids. In rev-vdW-DF2's tests of this slab with Cl, CO and an adatom, a finer k-mesh than the energies' moved an energy of adsorption by up to 0.02 eV (1.4%), and more held layers by 0.11 eV (9.7%), where the percentages are of those energies' mean size.", "method": "Plane-wave PAW DFT in our DFT code. rev-vdW-DF2 made the structures and vibrations, from starts that learned potentials proposed, and r²SCAN+rVV10, optB88-vdW and RPBE are single points on those structures. optB88-vdW is close kin to rev-vdW-DF2, so their agreement shows little, and RPBE has no dispersion, so it binds large fragments too weakly. A star marks what is adsorbed. Each fragment is alone in its cell on a clean face, where a film that grows is crowded and rough. Energies are electronic, with no zero-point energy unless they say so. The slab is Pt48Si48, with its lowest 48 atoms held, in a cell of 1.58 nm² by 27.5 Å, with a dipole correction. Its k-mesh is 2×2 shifted for structures and 2×2 shifted for energies, which are extrapolated from a Gaussian smearing of 0.2 eV. Each energy had a search for lower electronic states. rev-vdW-DF2's also tested for a magnet, and the other methods have spin only where it found one. Wavenumbers are with the slab held still, so by the reduced mass the stretch of a bond to one of its atoms is too low, by up to about half where that atom is much the lighter. Reactants and products are each at their lowest found, and apart, from runs that aren't among those timed here. For a metal complex that any cycle doses, a whole silane, H2, O2, O3 and N2O, that is only among the forms in which it lands from the gas. Free molecules and solids were relaxed in rev-vdW-DF2 too, in cells and meshes of their own, and each method has one cutoff for them and the slab. Atoms count as bonded within 1.22 times the sum of their covalent radii plus 0.1 Å, and hollows of different stacking aren't told apart.", "search": "The learned potential PET-MAD began 18 scans and 40 guesses with the bonds half made, and refined the lowest, which it also tried at 24 other places. Another learned potential climbed from 32 copies of the lowest tops. DFT tried 1 of the lowest paths, and a lower one may exist. Moves between sites and conformers are taken to be faster than the step. One calculator jumped between all these structures, which is the likely cause of any warning on its trajectory's energy.", "known_errors": ["Against 15 barriers of small molecules on Ru, Rh, Ir and NiAl, derived from measurements (three are those of functionals that match molecular beams, one of them RPBE), the mean absolute error was 0.41 eV (46% of the mean size) in rev-vdW-DF2, 0.50 (55%) in r²SCAN+rVV10, 0.35 (39%) in optB88-vdW and 0.16 (18%) in RPBE. On average rev-vdW-DF2 put the 7 from the gas 0.56 eV (77%) too low, the 5 splittings on the surface 0.29 eV (31%) too low and the 3 recombinations 0.28 eV (22%) too high. In rev-vdW-DF2, 29 differences between them of over 0.2 eV (0.87 on average) were 58% off, and 86% had the right sign. So rev-vdW-DF2 missed our pass mark (0.2 eV and 25%, with differences under 50% off and 85% right in sign). RPBE met it. Trends between faces are barely tested. No measured case had a halogen, a precursor or a large ligand, or was on Mo or a silicide.", "A random 162 steps were searched again on PET-MAD alone, about three times as hard and from another seed. In rev-vdW-DF2 its top was over 0.1 eV lower (about 14% of a typical barrier) in 24, and that much higher in 11. Only 10 of the lower ones were converged saddles that lead to the products, and those were at most 0.5 eV lower.", "As a test of the program alone, VASP made r²SCAN+rVV10 single points on the same structures for 1099 steps of smaller fragments without spin. Its barriers differed from our DFT code's by a mean 0.004 eV (0.6% of their mean size), and by at most 0.03."], "outcome": "On the lowest proposed path DFT couldn't converge this step's saddle, so the barrier is only an estimate, which may be too high or too low. The top is no stationary point: DFT relaxed it with its reacting coordinates held where PET-MAD's path was highest, and with springs on any other bond within the adsorbate that was about to part. Its distances from the slab were held too, as a first relaxation slid away from that point or was otherwise unsound. ", "reaction_energy_eV": {"rev-vdW-DF2": 0.0, "r²SCAN+rVV10": -0.05, "optB88-vdW": 0.07, "RPBE": 0.05, "range": "0.12 eV, of values near zero (0.12 eV without RPBE)", "signs": "differ"}, "in_rev-vdW-DF2": {"apart": {"cyclo[CH(SiCl3)CHCHCHCH]*": "C to 1 Si (×2)", "(Cp)*": "C to 1 Si (×2); C to 1 Pt", "SiCl3*": "Si to 1 Si"}, "at_the_top": {"bonds_to_the_slab_Å": {"Si2–Si(s)": [2.69], "C7–Si(s)": [1.99], "C13–Si(s)": [2.02]}, "own_bonds_Å": {"Cl1–Si2": 2.1, "Si2–Cl3": 2.21, "Si2–C5": 2.21, "C5–C7": 1.54, "C7–C9": 1.49, "C9–C11": 1.35, "C5–C13": 1.55, "C11–C13": 1.49}, "bader_charge_e": -1.21, "bader_charges_e": {"Cl1": -0.73, "Si2": 2.08, "Cl3": -0.68, "Cl4": -0.71, "C5": -0.31, "C7": -0.52, "C9": -0.02, "C11": -0.04, "C13": -0.51}, "work_function_eV": {"clean": 5.07, "with_it": 5.41}, "largest_move_of_a_slab_atom_Å": 0.34, "wavenumbers_cm-1": "52i 34 46 73 93 115 122 134 150 183 199 235 244 324 333 373 416 489 606 613 721 749 766 821 851 913 976 992 1003 1026 1088 1095 1151 1191 1225 1323 1554 2725 2980 2996 3102 3123", "structure_Å": "Cl1 0.00 0.00 2.77; Si2 -1.68 -1.23 2.44; Cl3 -0.85 -3.17 3.07; Cl4 -2.86 -1.13 4.20; C5 -3.01 0.27 1.50; H6 -2.63 -0.13 0.52; C7 -4.52 0.11 1.76; H8 -4.84 -0.86 2.15; C9 -4.86 1.29 2.60; H10 -5.80 1.39 3.13; C11 -3.87 2.20 2.60; H12 -3.89 3.16 3.11; C13 -2.73 1.77 1.74; H14 -1.72 2.02 2.11; Si(s) -0.84 -2.36 0.15; Si(s) -5.39 0.31 -0.03; Si(s) -2.98 2.78 0.00"}}, "notes": ["cyclo[CH(SiCl3)CHCHCHCH]* is taken as it lands from the gas, with no full bond from its Si to the slab. A form with one may be much lower, and may be the one in which it lands on another face."], "run_times": ["a search for a fragment's poses with the learned potential PET-MAD (110 atoms): 1,402 s on 16 vCPUs (AMD EPYC).", "a search for a step's saddles with the learned potential PET-MAD (110 atoms): 3,085 s on 16 vCPUs (AMD EPYC).", "rev-vdW-DF2 search for a saddle and its ends in our DFT code, with the learned potential PET-MAD choosing the steps, 3 runs (110 atoms): 329 to 10,117 s each on 16 vCPUs (AMD EPYC, Intel Xeon).", "rev-vdW-DF2 relaxation of a slab in our DFT code (96 atoms): 43 s on 16 vCPUs (AMD EPYC).", "rev-vdW-DF2 single point on a slab in our DFT code, with a search for lower electronic states, 3 runs (96 to 110 atoms): 36 to 587 s each on 16 vCPUs (AMD EPYC, Intel Xeon).", "r²SCAN+rVV10 single point on a slab in our DFT code, with a search for lower electronic states, 2 runs (96 to 110 atoms): 139 to 554 s each on 16 vCPUs (AMD EPYC, Intel Xeon).", "optB88-vdW single point on a slab in our DFT code, with a search for lower electronic states, 2 runs (96 to 110 atoms): 39 to 46 s each on 16 vCPUs (AMD EPYC).", "RPBE single point on a slab in our DFT code, with a search for lower electronic states, 2 runs (96 to 110 atoms): 25 to 43 s each on 16 vCPUs (AMD EPYC).", "searches for saddles and their ends with a learned potential, and not DFT (110 atoms): 28 s on one shared H100.", "rev-vdW-DF2 relaxation of a held top in our DFT code, with the learned potential PET-MAD choosing the steps (110 atoms): 224 s on 16 vCPUs (Intel Xeon).", "rev-vdW-DF2 force constants of an adsorbate by finite differences in our DFT code, 3 runs (110 atoms): 1,582 to 2,292 s each on 16 vCPUs (Intel Xeon)."]}